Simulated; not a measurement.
{"formula": "Sc5PtGa4", "space_group": "P4/mmm", "property": "relaxed structure and formation energy", "method": {"name": "r²SCAN", "program": "dft", "known_error": "On alloys and other crystals with few anions or none in our tests, it missed measured formation enthalpies by 0.05 eV per atom and volumes by 1.5% on average. Its competing phases and elements may have used any of our builds. Put on one zero, their energies agreed within 0.13 meV per atom in nine of ten, but about one magnetic run in fifty ended in another state."}, "notes": ["A learned potential took the relaxation's first steps, and DFT finished it. No distortion of lower symmetry was looked for, except any that an order of spins or orbitals brings, so the crystal may be unstable against one.", "The values with spin–orbit coupling rest on a further run, with no atom moved. All the others leave it out.", "The hull is built from a list of measured and predicted phases of these elements, in the same method. Most of those were relaxed by a learned potential and then loosely by DFT, which in a few left the potential's cell as it was.", "In our tests the cohesive energies of 22 transition metals missed by 0.4 eV per atom on average, and a compound carries its elements' errors in proportion.", "The states at the Fermi level are averaged over about 0.1 eV.", "A label such as Sc1 counts that element's sites, in the structure's order.", "The formation energy is relative to hcp Sc (ferromagnetic in r²SCAN, unlike the real metal; the moments lower that metal by about 40 meV per Sc atom), fcc Pt and α-Ga.", "Our list of phases has no other structure of this formula, so none was compared."], "values": {"formation_energy_eV_per_atom": -0.778, "energy_above_hull_meV_per_atom": 47, "cohesive_energy_eV_per_atom": 4.5, "band_gap_eV": 0.0, "states_at_fermi_level_per_eV_per_atom": 0.36, "unenhanced_sommerfeld_coefficient_mJ_per_K2_per_mol_of_atoms": 0.84, "density_g_per_cm3": 6.29, "volume_Å3_per_atom": 18.45, "magnetic_order": "none", "formation_energy_with_spin_orbit_eV_per_atom": -0.773, "band_gap_with_spin_orbit_eV": 0.0, "states_at_fermi_level_with_spin_orbit_per_eV_per_atom": 0.35, "dimensions_of_bonding": 3, "is_polar": false, "nearest_neighbours_Å": {"Sc–Pt": 2.84, "Sc–Ga": 2.89}, "neighbours": {"Sc1": "8 Ga at 2.89 Å and 6 Sc (2 at 3.34 and 4 at 3.35 Å)", "Sc2": "8 Ga (4 at 2.89 and 4 at 2.90 Å) and 6 Sc (1 at 3.33, 1 at 3.34 and 4 at 3.35 Å)", "Sc3": "4 Pt at 2.84 Å, 4 Ga at 2.90 Å and 6 Sc (1 at 3.15, 1 at 3.33 and 4 at 3.35 Å)", "Pt": "8 Sc at 2.84 Å, 2 Ga at 3.25 Å and 4 Pt at 3.35 Å", "Ga1": "8 Sc (4 at 2.89 and 4 at 2.90 Å) and 6 Ga (1 at 3.32, 1 at 3.33 and 4 at 3.35 Å)", "Ga2": "8 Sc (4 at 2.89 and 4 at 2.90 Å), 1 Pt at 3.25 Å and 5 Ga (1 at 3.32 and 4 at 3.35 Å)"}, "lowest_mixture_of_other_formulas": [{"formula": "ScGa", "space_group": "Cmcm", "share_of_atoms": 0.6, "formation_energy_eV_per_atom": -0.683, "structure_is_from": "the Materials Project"}, {"formula": "Sc2PtGa", "space_group": "P2_1/m", "share_of_atoms": 0.4, "formation_energy_eV_per_atom": -1.037, "structure_is_by_analogy": true}], "energy_above_that_mixture_meV_per_atom": 47}, "structure": {"cell": {"a": 3.347, "c": 16.475}, "sites": [["Sc", "1a", 0, 0, 0], ["Sc", "2g", 0, 0, 0.2025], ["Sc", "2g", 0, 0, 0.4045], ["Pt", "1d", 0.5, 0.5, 0.5], ["Ga", "2h", 0.5, 0.5, 0.1012], ["Ga", "2h", 0.5, 0.5, 0.3029]], "relaxed_in": "r²SCAN", "before_relaxation": {"source": "a calculated one from the Alexandria database", "space_group": "P4/mmm", "cell": {"a": 3.362, "c": 16.571}, "sites": [["Sc", "1a", 0, 0, 0], ["Sc", "2g", 0, 0, 0.2026], ["Sc", "2g", 0, 0, 0.4044], ["Pt", "1d", 0.5, 0.5, 0.5], ["Ga", "2h", 0.5, 0.5, 0.1013], ["Ga", "2h", 0.5, 0.5, 0.303]]}}, "notes_on_the_results": {"notes": ["The relaxed crystal is itself among the listed phases, one from Alexandria.", "No lower state came from starting with parallel or opposed spins."]}, "run_times": {"relaxation_and_ground_state": ["The learned potential PET-MAD, first guess at the structure, which DFT may not use (10 atoms): 12 s on 4 vCPUs (AMD EPYC).", "r²SCAN single point, 7 runs (10 atoms): from 11 s (256 k-points, light settings) to 19 s (256 k-points, spin-polarised, light settings) on 4 vCPUs (AMD EPYC), summing to 1.8 min.", "r²SCAN single point, 4 runs (20 atoms, 128 k-points, spin-polarised, light settings): 14 to 18 s each on 16 vCPUs, summing to 61 s.", "r²SCAN relaxation (10 atoms, 256 k-points, 5 steps): 13 s on 16 vCPUs (AMD EPYC).", "r²SCAN single point with band energies (10 atoms, 288 k-points, bands at 141 k-points): 13 s on 16 vCPUs (AMD EPYC).", "r²SCAN single point with density of states (10 atoms, 98 k-points, 784-point k-mesh for the density of states): 17 s on 4 vCPUs (AMD EPYC).", "r²SCAN+SOC single point with density of states (10 atoms, 98 k-points, 784-point k-mesh for the density of states): 21 s on 16 vCPUs (AMD EPYC).", "Together these used 38 vCPU-minutes."]}}